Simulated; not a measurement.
{"formula": "LiLu(CO3)2", "space_group": "R-3", "property": "Bader charges", "method": {"name": "r²SCAN, with Bader's analysis of the density", "program": "our DFT code", "known_error": "In our tests on over 100 crystals, our DFT code's and VASP's mean charges of an element differed by 0.01 e in the median, and by about 0.3 e at most, in perchlorates, where our DFT code's match a calculation with all the electrons."}, "notes": ["A Bader charge is not an oxidation state: in a salt it's usually smaller, and in an alloy it also counts how the atoms share the space.", "Our own script averages the atoms' charges, and gives any maximum of the density on a bond between two like atoms of a non-metal or metalloid to those atoms.", "The remaining notes are on the crystal's structure and ground state.", "The gap in r²SCAN is typically 20 to 30% too narrow, by our tests."], "caution": "The crystal's structure or ground state is in some doubt; see the notes after the results.", "values": {"mean_charges_e": {"Li": 0.92, "Lu": 2.32, "C": 2.38, "O": -1.33}, "mean_basin_volumes_Å3": {"Li": 3.3, "Lu": 11.9, "C": 3.0, "O": 13.8}}, "structure": {"cell": {"a": 4.797, "c": 15.614}, "sites": [["Li", "3a", 0, 0, 0], ["Lu", "3b", 0, 0, 0.5], ["C", "6c", 0, 0, 0.2515], ["O", "18f", -0.0081, 0.2638, 0.2508]], "relaxed_in": "r²SCAN", "starting_structure": "a calculated one, made by putting other elements into a structure from the Materials Project or the Crystallography Open Database and relaxing it with the learned potential PET-OMat"}, "ground_state": {"method": "r²SCAN", "program": "our DFT code", "energy_above_hull_meV_per_atom": 0, "magnetic_order": "none"}, "notes_on_the_results": {"notes": ["The remaining notes are on the crystal's structure and ground state.", "Learned potentials relaxed some other structures of this formula and put them higher, and DFT didn't calculate them, so one may still be lower."]}, "run_times": {"this_property": ["Our DFT code, r²SCAN single point with Bader charges (10 atoms, 432 k-points): 11 s on 4 vCPUs (Intel Xeon)."]}}